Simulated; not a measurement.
{"property": "how strain changes a hop's barrier", "host": "zinc-blende BAs", "formula": "BAs", "defect": "Ge on a site of B paired with a vacancy of B", "symbol": "Ge_B–v_B", "method": "Plane-wave PAW DFT, in a supercell of 256 sites with one k-point away from Γ, Gaussian smearing of 0.01 eV and no symmetry, at 0 K and without vibrations, dispersion or spin–orbit coupling. The starts are the lowest form and the highest saddle of the lowest path for long-range travel that a search with elastic bands had found in r²SCAN, without strain and with an older build. That path keeps the vacancy within 4.7 Å of the guest. r²SCAN relaxed the atoms to 0.005 eV/Å without strain, and to 0.01 at each strain of the series. The saddle, to twice those forces, came from a minimum-mode search that tested its curvature and order once but not its ends, and was mostly followed by relaxations across that mode and our own Newton steps along it. HSE06 and PBEsol each moved the atoms again, without strain. Each method has its own lattice and elastic constants, and its cutoff's middle is 450 eV in r²SCAN, 390 eV in HSE06 and 390 eV in PBEsol. Each relaxed cell was searched for lower electronic states. A strained one starts from the unstrained structure and magnetic order, so another form may come lower under strain. Dipoles come from the stress less the perfect supercell's, averaged over the defect's own symmetry. Charged formation energies have Kumagai and Oba's correction, with r²SCAN's static permittivity and its slope in the strain. Their dipoles take the band edge's own slope, in place of the program's estimated offset. A barrier is a plain difference of energies.", "known_error": "This kind missed its check against measurements. The main methods missed five measured migration volumes, all small, by 93% of their mean size on average. Only one was in a host with a gap, germanium, where r²SCAN has the right sign but over twice the size. No saddle's anisotropy was checked. A migration volume can depend on the supercell's size, mostly in oxides and Ge. In r²SCAN a larger supercell changed 13 of 77 migration volumes by over 10% and 0.5 Å³, with a median of 19% among those. Ten of them were among the 32 in oxides, and two among the five in Ge.", "definitions": "Strain and stress are positive in tension. The conventional cell's a lies along x and its b in the plane of x and y, and tensors are listed as xx, yy, zz, yz, xz and xy. The elastic dipole is minus the formation energy's slope in the strain, with the atoms' chemical potentials fixed. The relaxation volume is that energy's slope in the pressure, where 1 Å³ is 6.24 meV/GPa. It's the crystal's change of volume at a fixed number of sites. An atom's listed neighbours are only its nearest, and may leave out bonds that are over about a tenth longer. So these volumes and the series leave out the new site that a vacancy's atom may take elsewhere, which its formation volume and enthalpy would include. A charged defect's values depend on where its electrons go, and have the Fermi level tied to the valence band's top unless they name the conduction band. Where a strain splits either edge, dipoles and slopes take its mean. The barrier is the saddle's energy over the lowest form's, which needn't lie beside it, and leaves out the defect's formation. The migration dipole is the saddle's less the mean over the lowest form's orientations, and a positive migration volume means that pressure raises the barrier. Under biaxial strain the crystal is a film on the named plane with a free face, and under uniaxial stress a bar along the named direction with free sides, both by linear elasticity. Slopes are for the printed orientation under each equivalent plane or direction. The series takes at each sign the one that lowers the energy most, as if the defect could turn, and does so for the form and the saddle separately, so it gives the easiest copy of this hop, which needn't be enough for long-range travel. The barrier's slopes hold only while a strain splits the lowest form's orientations by less than kT.", "notes": ["This charge needn't be the stable one at a given Fermi level.", "The series changes the barrier by more than the margin at which the search met another saddle on this path. No such rival was strained, so at the larger strains this needn't be the barrier to travel."], "host_crystal": {"space_group": "F-43m", "a_b_c_Å": {"r²SCAN": [4.785, 4.785, 4.785], "HSE06": [4.771, 4.771, 4.771], "PBEsol": [4.768, 4.768, 4.768]}, "volume_per_atom_Å3": {"r²SCAN": 13.69, "HSE06": 13.58, "PBEsol": 13.55}, "bulk_modulus_GPa": {"r²SCAN": 140, "HSE06": 146, "PBEsol": 140}, "elastic_constants_in_r²SCAN_GPa": {"C11": 289, "C12": 66, "C44": 157}, "band_gap_eV": {"r²SCAN": 1.38, "HSE06": 1.82, "PBEsol": 1.08}, "gap_under_pressure_meV_per_GPa": {"r²SCAN": -7.0, "HSE06": -6.7, "PBEsol": -7.1}}, "lowest_form": {"charge": -2, "net_spin_μB": 0, "structure_in_r²SCAN": {"point_group_within_0.04_Å": "m", "in_words": "One Ge has 4 As at 2.31 to 2.34 Å, and lies on a site of B, which in the perfect crystal has 4 neighbours at a mean 2.07 Å. A site of B, which in the perfect crystal has 4 neighbours at a mean 2.07 Å, is empty, with 1 As at 1.81 Å and 3 As at 2.00 to 2.03 Å from its middle. The host's other largest moves are As by 0.41 Å.", "nearest_atoms_Å": ["Ge -1.16 -1.16 0.04", "As 0.24 0.24 1.23", "As 0.00 2.31 -1.19", "As 2.31 0.00 -1.19", "As 2.33 2.33 1.13", "As -2.56 -2.56 1.27", "As -2.54 0.10 -1.37", "As 0.10 -2.54 -1.37"]}, "Bader_charges_and_volumes_in_r²SCAN": "Ge +0.46 e and 16.0 Å³; the perfect host's As -0.21 e and 18.7 Å³; the perfect host's B +0.21 e and 8.7 Å³", "elastic_dipole_eV": {"r²SCAN": [11.6, 11.6, 12.8, 1.0, 1.0, -1.0], "HSE06": [11.8, 11.8, 12.8, 1.0, 1.0, -0.9], "PBEsol": [10.2, 10.2, 11.1, 1.1, 1.1, -0.8]}, "relaxation_volume_Å3": {"r²SCAN": 13.7, "HSE06": 13.4, "PBEsol": 12.0}, "relaxation_volume_with_the_Fermi_level_at_the_conduction_band_Å3": {"r²SCAN": 16.0, "HSE06": 15.5, "PBEsol": 14.3}}, "saddle": {"charge": -2, "net_spin_μB": 0, "structure_in_r²SCAN": {"point_group_within_0.04_Å": "1", "in_words": "One Ge has 4 As at 2.25 to 2.33 Å, and lies on a site of B, which in the perfect crystal has 4 neighbours at a mean 2.07 Å. One B lies between the sites, with 1 As at 1.92 Å and 1 As at 2.26 Å. A site of B, which in the perfect crystal has 4 neighbours at a mean 2.07 Å, is empty, with 4 As at 1.86 to 2.12 Å from its middle. A site of B, which in the perfect crystal has 4 neighbours at a mean 2.07 Å, is empty, with 3 As at 1.95 to 2.06 Å and 1 As at 2.54 Å from its middle. The host's other largest moves are As by 0.54 Å.", "nearest_atoms_Å": ["Ge -0.86 -1.94 -0.96", "B 0.29 1.00 0.43", "As 0.15 -0.89 0.76", "As 2.59 -0.67 -2.05", "As -2.10 -0.64 2.65", "As -1.96 1.70 0.20", "As 0.22 1.67 -2.02", "As 2.55 1.69 0.35", "As 0.39 1.73 2.56", "As 0.45 -3.28 -2.31", "As -2.23 -0.59 -2.26", "As -2.24 -3.25 0.38"]}, "Bader_charges_and_volumes_in_r²SCAN": "Ge +0.50 e and 15.7 Å³; B +0.24 e and 8.9 Å³", "elastic_dipole_eV": {"r²SCAN": [9.7, 21.7, 12.6, -0.9, 2.2, -1.4], "HSE06": [9.1, 21.3, 12.7, -0.7, 2.1, -1.6], "PBEsol": [8.1, 18.6, 11.3, -0.8, 1.9, -1.3]}, "relaxation_volume_Å3": {"r²SCAN": 16.7, "HSE06": 15.8, "PBEsol": 14.4}, "relaxation_volume_with_the_Fermi_level_at_the_conduction_band_Å3": {"r²SCAN": 19.0, "HSE06": 17.9, "PBEsol": 16.7}}, "hop": {"largest_moves_between_its_ends": "B by (2.4, 0.0, -2.4) Å", "barrier_eV": {"r²SCAN": 3.82, "HSE06": 3.91, "PBEsol": 3.5}, "migration_dipole_eV": {"r²SCAN": [-2.3, 9.7, 0.6, -0.9, 2.2, -1.4], "HSE06": [-3.1, 9.1, 0.5, -0.7, 2.1, -1.6], "PBEsol": [-2.4, 8.1, 0.8, -0.8, 1.9, -1.3]}, "migration_volume_Å3": {"r²SCAN": 3.0, "HSE06": 2.4, "PBEsol": 2.4}, "slopes_of_the_barrier": {"meV_per_%_of_biaxial_strain": {"(0 0 1)": {"r²SCAN": -71, "HSE06": -58, "PBEsol": -53}, "(0 1 0)": {"r²SCAN": 62, "HSE06": 69, "PBEsol": 58}, "(1 0 0)": {"r²SCAN": -114, "HSE06": -111, "PBEsol": -101}}, "meV_per_%_of_strain_under_uniaxial_stress": {"[1 1 0]": {"r²SCAN": -21, "HSE06": -12, "PBEsol": -13}, "[1 -1 0]": {"r²SCAN": -49, "HSE06": -45, "PBEsol": -39}, "[1 0 -1]": {"r²SCAN": 53, "HSE06": 55, "PBEsol": 48}, "[0 1 1]": {"r²SCAN": -46, "HSE06": -48, "PBEsol": -41}, "[0 1 -1]": {"r²SCAN": -65, "HSE06": -62, "PBEsol": -58}, "[1 0 1]": {"r²SCAN": 8, "HSE06": 13, "PBEsol": 9}}}, "classical_rates_with_an_assumed_prefactor_of_1e13_per_s": {"at_400_°C": {"log10_of_hops_per_s": {"r²SCAN": -15.6, "HSE06": -16.3, "PBEsol": -13.2}, "factor_at_1_GPa_of_pressure": {"r²SCAN": 0.72, "HSE06": 0.77, "PBEsol": 0.77}, "range_of_the_methods_in_decades": 3.0}}}, "agreement_of_the_methods": "Each of the defect's volumes and slopes has 3 methods. Of the 14 that aren't close to zero, they agree on every sign, and their range is a median 14% of the largest size.", "series_in_r²SCAN": {"hydrostatic_pressure": {"volume_change_%": [-1.5, 0.0, 1.5], "pressure_GPa": [2.18, 0.0, -2.04], "lowest_form": {"mean_distance_from_Ge_to_its_4_nearest_As_Å": [2.319, 2.329, 2.339], "mean_distance_from_an_empty_site_of_B_to_its_neighbours_Å": [1.94, 1.959, 1.979]}, "saddle": {"mean_distance_from_Ge_to_its_4_nearest_As_Å": [2.293, 2.303, 2.314], "mean_distance_from_an_empty_site_of_B_to_its_neighbours_less_any_that_has_left_its_site_Å": [2.064, 2.081, 2.099]}, "barrier_eV": [3.855, 3.816, 3.776]}, "biaxial_strain_on_(0 0 1)_unless_another_is_named": {"strain_%": [-2.0, -1.0, 0.0, 1.0, 2.0], "stress_GPa": [-7.02, -3.38, 0.0, 3.12, 6.01], "volume_change_per_unit_strain": 1.54, "lowest_form": {"plane": ["(0 0 1)", "(0 0 1)", null, "(0 1 0)", "(0 1 0)"], "mean_distance_from_Ge_to_its_4_nearest_As_Å": [2.31, 2.319, 2.329, 2.339, 2.351], "mean_distance_from_an_empty_site_of_B_to_its_neighbours_Å": [1.928, 1.943, 1.959, 1.982, 2.006]}, "saddle": {"plane": ["(0 1 0)", "(0 1 0)", null, "(1 0 0)", "(1 0 0)"], "mean_distance_from_Ge_to_its_4_nearest_As_Å": [2.279, 2.291, 2.303, 2.314, 2.325], "mean_distance_from_an_empty_site_of_B_to_its_neighbours_less_any_that_has_left_its_site_Å": [2.044, 2.062, 2.081, 2.099, 2.118]}, "barrier_eV": [3.694, 3.76, 3.816, 3.695, 3.553]}, "uniaxial_stress_along_[1 1 0]_unless_another_is_named": {"strain_%": [-1.0, 0.0, 1.0], "stress_GPa": [-3.29, 0.0, 3.1], "volume_change_per_unit_strain": 0.76, "lowest_form": {"direction": ["[1 1 0]", null, "[0 1 1]"], "mean_distance_from_Ge_to_its_4_nearest_As_Å": [2.324, 2.329, 2.335], "mean_distance_from_an_empty_site_of_B_to_its_neighbours_Å": [1.954, 1.959, 1.971]}, "saddle": {"direction": ["[1 0 -1]", null, "[0 1 -1]"], "mean_distance_from_Ge_to_its_4_nearest_As_Å": [2.297, 2.303, 2.309], "mean_distance_from_an_empty_site_of_B_to_its_neighbours_less_any_that_has_left_its_site_Å": [2.071, 2.081, 2.091]}, "barrier_eV": [3.775, 3.816, 3.761]}}, "run_times": ["r²SCAN relaxation and search for lower states of the perfect supercell, in the DFT code (256 atoms): 276 s on 16 vCPUs (AMD EPYC).", "r²SCAN relaxation and search for lower states, in the DFT code (255 atoms): 419 s on 16 vCPUs (Intel Xeon).", "r²SCAN relaxations and searches for lower states under strain of the perfect supercell, in the DFT code, 8 runs (256 atoms): 385 to 2,230 s each on 16 vCPUs (AMD EPYC, Intel Xeon).", "r²SCAN relaxations and searches for lower states under strain, in the DFT code (255 atoms): 3,100 s on 16 vCPUs (Intel Xeon).", "r²SCAN saddle search and search for lower states, in the DFT code (255 atoms): 1,227 s on 16 vCPUs (Intel Xeon).", "r²SCAN saddle searches and searches for lower states under strain, in the DFT code (255 atoms): 8,343 s on 16 vCPUs (Intel Xeon).", "HSE06 relaxation and search for lower states of the perfect supercell, in the DFT code (256 atoms): 41 s on one H200.", "HSE06 relaxation and search for lower states, in the DFT code (255 atoms): 46 s on one H100.", "HSE06 saddle search and search for lower states, in the DFT code (255 atoms): 54 s on one H100.", "PBEsol relaxation and search for lower states of the perfect supercell, in the DFT code (256 atoms): 328 s on 16 vCPUs (AMD EPYC 9755).", "PBEsol relaxation and search for lower states, in the DFT code (255 atoms): 263 s on 16 vCPUs (AMD EPYC 9755).", "PBEsol saddle search and search for lower states, in the DFT code (255 atoms): 321 s on 16 vCPUs (Intel Xeon 6975P-C)."]}